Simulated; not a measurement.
{"formula": "Ca2AlTiSi2O9F", "space_group": "P1", "property": "surface energy and band edges", "of": {"face": "(1 0 -1)", "terminations": ["Ca, with O at 0.58 Å beneath it as cut", "F, with Al at 0.80 Å beneath it as cut"]}, "method": {"name": "r²SCAN on a slab", "program": "dft"}, "notes": ["The cut isn't flat, but goes round some atoms.", "The cut breaks 13.1 Ca–O (2.26 to 2.70 Å), 5.3 Al–O (1.91 to 1.93 Å) and 2.6 Ti–F (2.09 Å) bonds per nm², for the two new faces together.", "The slab's two sides differ, so its energy and stress are their means, and any pair of numbers is in the order of the terminations.", "The slab is bare and stoichiometric. A learned potential (PET-OMat) chose its cut.", "The remaining notes are on the crystal's structure and ground state.", "In a wide-gap oxide of Ti, V, Nb, Ta, Mo or W, the gap in r²SCAN is typically 0 to 15% below the measured edge of absorption, by our tests."], "caution": "Some of these results are doubtful; see the notes after them.", "structure": {"cell": {"a": 5.358, "b": 5.423, "c": 7.043, "alpha": 104.78, "beta": 104.12, "gamma": 105.8}, "sites": [["Ca", "1a", 0, 0, 0], ["Ca", "1a", 0.3387, 0.6746, 0.5297], ["Al", "1a", 0.6697, 0.3357, 0.7703], ["Ti", "1a", 0.6754, 0.3291, 0.2452], ["Si", "1a", 0.3473, 0.6474, 0.0104], ["Si", "1a", 0.9886, 0.0255, 0.5226], ["O", "1a", 0.0405, 0.5762, 0.8498], ["O", "1a", 0.2966, 0.0979, 0.6802], ["O", "1a", 0.3574, 0.4466, 0.1506], ["O", "1a", 0.4187, 0.9559, 0.1724], ["O", "1a", 0.5619, 0.6423, 0.8804], ["O", "1a", 0.7423, 0.2687, 0.0132], ["O", "1a", 0.772, 0.0322, 0.6495], ["O", "1a", 0.9148, 0.7136, 0.3686], ["O", "1a", 0.983, 0.2259, 0.3832], ["F", "1a", 0.5948, 0.4032, 0.5255]], "relaxed_in": "r²SCAN", "starting_structure": "a calculated one from the Materials Project", "slab": {"atoms": 80, "thickness_A": 23.5, "surface_cell": {"a": 5.42, "b": 7.35, "gamma": 72.8}}}, "values": {"mean_surface_energy_J_per_m2": null, "ionisation_energy_eV": null, "electron_affinity_eV": null}, "ground_state": {"method": "r²SCAN", "program": "dft", "energy_above_hull_meV_per_atom": 0, "magnetic_order": "none"}, "notes_on_the_results": {"notes": ["As cut, the slab has an electric field inside, from a polar cut or from charge that passes between its sides, and it wasn't relaxed. Another termination of this face needn't have one. Such a field tilts a slab's levels, and makes its energy depend on its thickness. So its figures are unreliable, and none is given as a value.", "The remaining notes are on the crystal's structure and ground state.", "Learned potentials relaxed some other structures of this formula and put them higher, and DFT didn't calculate them, so one may still be lower."], "on_the_method": {"known_error": "None applies, since it gives no value."}}, "run_times": {"this_property": ["The learned potential PET-OMat, first guess at the structure, which DFT may not use (16 atoms): 13 s on 4 vCPUs (Intel Xeon).", "The learned potential PET-OMat, screening and relaxations of candidate slabs, 5 runs (at most 128 atoms): from 3.9 min (1 face) to 19 min (17 faces) on 16 vCPUs (AMD EPYC), summing to 38 min.", "r²SCAN single point, 12 runs: from 16 s (64 atoms, 4 k-points, cell with vacuum) to 4.8 min (80 atoms, 88 k-points, cell with vacuum) on 16 vCPUs, summing to 17 min.", "r²SCAN single point, 6 runs (16 atoms): from 14 s (60 k-points) to 3.3 min (1,120 k-points) on 4 vCPUs, summing to 4.7 min.", "r²SCAN relaxation in a fixed cell (64 atoms, 6 k-points, cell with vacuum, 6 steps): 1.9 min on 4 vCPUs (Intel Xeon 6975P-C).", "r²SCAN relaxation in a fixed cell (96 atoms, 6 k-points, cell with vacuum, 7 steps): 60 s on 16 vCPUs (AMD EPYC).", "r²SCAN single point with band energies (96 atoms, 9 k-points, bands at 20 k-points, cell with vacuum): 1.9 min on 16 vCPUs (AMD EPYC).", "r²SCAN single point with band energies, 2 runs (16 atoms, bands at 1 k-point): 12 s (36 k-points) and 16 s (48 k-points) on 4 vCPUs (AMD EPYC).", "HSE06 single point with band energies (16 atoms, 36 k-points, bands at 3 k-points): 22 s on 16 vCPUs (AMD EPYC).", "HSE06 single point (64 atoms, 4 k-points, cell with vacuum): 55 s on 16 vCPUs (AMD EPYC).", "Together these used 16 vCPU-hours.", "These runs were for 6 cuts of its faces together."]}}